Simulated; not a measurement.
{"formula": "RbZn2NpCl8", "space_group": "R-3", "property": "relaxed structure and formation energy", "method": {"name": "r²SCAN+U (U = 1 eV on Np)", "program": "dft", "known_error": "On 18 oxides and halides of Np and Pu in our tests, each left out of the fit of its elements' energies, it missed measured formation enthalpies by 0.04 eV per atom on average, but, partly against estimated enthalpies, it put some halides 0.05 to 0.27 too low."}, "notes": ["The values with spin–orbit coupling rest on a further run, with no atom moved and the spins started along c. All the others leave it out.", "The hull is built from a list of measured and predicted phases of these elements, in the same method. Most of those were relaxed by a learned potential and then loosely by DFT, which in a few left the potential's cell as it was.", "The energies of the metals with a U, and of O₂, F₂ and Cl₂, each have a shift that is fitted to measured formation enthalpies.", "In our tests on halides, partly against estimated enthalpies, the method favoured trivalent Np too much, by up to 0.25 eV per atom, which bears on the energy above the hull.", "A label such as Cl1 counts that element's sites, in the structure's order.", "The formation energy is relative to bcc Rb, hcp Zn, Np's fitted energy and Cl₂'s fitted energy.", "Our list of phases has no other structure of this formula, so none was compared.", "The moments on neptunium are the spins alone, without the orbital moment, which opposes the spin and is usually as large or larger. The real moments on neptunium, and their order, may be quite different, or they may vanish.", "Neptunium has no stable isotope, so this crystal is radioactive.", "The formation energy isn't corrected for spin–orbit coupling.", "In our tests on NpO₂ and PuO₂, the gap in r²SCAN+U was 0.9 to 1.4 eV too narrow (against the measured gaps in McCleskey et al., J. Appl. Phys. 113, 013515, 2013).", "r²SCAN+U can choose the wrong magnetic order, or give one to a crystal that really has none."], "caution": "Some of these results are doubtful; see the notes after them.", "values": {"formation_energy_eV_per_atom": -1.848, "energy_above_hull_meV_per_atom": 47, "band_gap_eV": 2.88, "gap_is_direct": true, "least_direct_gap_eV": 2.88, "density_g_per_cm3": 3.59, "volume_Å3_per_atom": 28.42, "magnetic_order": "ferromagnetic", "kind_of_order_is_decided_in_this_method": false, "net_moment_μB_per_formula_unit": 4.0, "band_gap_with_spin_orbit_eV": 2.83, "dimensions_of_bonding": 3, "is_polar": false, "nearest_neighbours_Å": {"Zn–Cl": 2.18, "Np–Cl": 2.77, "Rb–Cl": 3.72}, "neighbours": {"Rb": "12 Cl (6 at 3.72 and 6 at 3.73 Å) [RbCl₁₂ cuboctahedron]", "Zn": "4 Cl (1 at 2.18 and 3 at 2.30 Å) [ZnCl₄ tetrahedron]", "Np": "6 Cl at 2.77 Å [NpCl₆ octahedron]", "Cl1": "1 Zn at 2.18 Å and 3 Rb at 3.72 Å", "Cl2": "1 Zn at 2.30 Å, 1 Np at 2.77 Å and 1 Rb at 3.73 Å"}, "lowest_mixture_of_other_formulas": [{"formula": "RbZnCl3", "space_group": "P2_1", "share_of_atoms": 0.417, "formation_energy_eV_per_atom": -1.759, "structure_is_from": "OQMD"}, {"formula": "NpCl3", "space_group": "P6_3/m", "share_of_atoms": 0.333, "formation_energy_eV_per_atom": -2.461, "structure_is_from": "the Materials Project"}, {"formula": "ZnCl2", "space_group": "I-42d", "share_of_atoms": 0.25, "formation_energy_eV_per_atom": -1.365, "structure_is_from": "the Materials Project"}], "energy_above_that_mixture_meV_per_atom": 47}, "structure": {"cell": {"a": 6.436, "c": 28.526}, "sites": [["Rb", "3a", 0, 0, 0], ["Zn", "6c", 0, 0, 0.255], ["Np", "3b", 0, 0, 0.5], ["Cl", "6c", 0, 0, 0.3315], ["Cl", "18f", 0.0051, 0.3473, 0.558]], "relaxed_in": "r²SCAN+U (U = 1 eV on Np)", "before_relaxation": {"source": "a calculated one from the Alexandria database", "space_group": "R-3", "cell": {"a": 6.516, "c": 30.196}, "sites": [["Rb", "3a", 0, 0, 0], ["Zn", "6c", 0, 0, 0.2502], ["Np", "3b", 0, 0, 0.5], ["Cl", "6c", 0, 0, 0.3231], ["Cl", "18f", 0.0013, 0.3368, 0.5553]]}}, "notes_on_the_results": {"notes": ["DFT reaches this structure both by itself and after a learned potential has taken the relaxation's first steps. No distortion of lower symmetry was looked for, except any that an order of spins or orbitals brings, so the crystal may be unstable against one.", "The lowest orders that were compared lie within 1 meV per magnetic atom of each other, so in this method the crystal would order only below about 10 K, if at all, unless other pairs of spins couple more strongly.", "Through its 4 Cl, Zn shares corners with 3 Np. Through its 6 Cl, Np shares corners with 6 Zn. That count leaves out Rb.", "The magnetic order is undecided, since the lowest states are too close to rank with confidence.", "Occupations of the f shells' natural orbitals, out of 1 for each spin, with U = 1 eV on Np: Np, majority 1.00 × 4, 0.04 × 2, 0.01 and minority 0.04 × 2, 0.03, 0.01 × 3, 0.00. These 5f orbitals are found without spin–orbit coupling, which would mix them, so the real states are combinations of them.", "The electrons with a U may settle in several states, and this is the lowest that a search found in this cell.", "The band gap is direct, at Γ. Both edges of the gap belong to the majority spin. The conduction bands are as low at the zone-boundary point k = (0, 0, 1.5), to within 0.01 eV. Here k is in the reciprocal axes of the conventional cell."]}, "run_times": {"relaxation_and_ground_state": ["The learned potential PET-OMat, first guess at the structure, which DFT may not use (12 atoms): 15 s on 4 vCPUs (AMD EPYC).", "r²SCAN+U single point, 8 runs (spin-polarised): from 17 s (12 atoms, 25 k-points, light settings) to 41 s (12 atoms, 32 k-points) on 4 vCPUs (Intel Xeon), summing to 3.9 min.", "r²SCAN+U single point, 2 runs (24 atoms, 16 k-points, spin-polarised, light settings): 19 to 32 s each on 16 vCPUs (Intel Xeon).", "r²SCAN+U search for the lowest filling of the orbitals, 3 runs (12 atoms, 16 k-points, spin-polarised, light settings): 20 to 23 s each on 4 vCPUs (Intel Xeon), summing to 63 s.", "r²SCAN+U relaxation, 6 runs (spin-polarised): from 19 s (12 atoms, 32 k-points, 2 steps) to 3.9 min (24 atoms, 100 k-points, 2 steps) on 16 vCPUs (Intel Xeon), summing to 9.2 min.", "r²SCAN+U single point with band energies, 2 runs (12 atoms, 200 k-points, spin-polarised): 23 s (bands at 29 k-points) and 42 s (bands at 51 k-points) on 16 vCPUs (Intel Xeon).", "r²SCAN+U single point with band energies (12 atoms, 25 k-points, bands at 15 k-points, spin-polarised): 41 s on 4 vCPUs (Intel Xeon).", "r²SCAN+U+SOC single point with band energies (12 atoms, 25 k-points, bands at 15 k-points): 43 s on 16 vCPUs (Intel Xeon).", "Together these used 3.5 vCPU-hours."]}}